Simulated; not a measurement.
{"formula": "Zr4Zn2S", "space_group": "C2/m", "property": "orbital make-up of the electronic states", "method": {"name": "r²SCAN, with Löwdin's projections of the states", "program": "our DFT code", "known_error": "In our tests on 61 crystals, our DFT code and VASP agreed within 0.05 eV on a centre and 1 point on a share nine times in ten, but another choice of orbitals often changes a share by 10 to 60% of itself, and typically moves a centre by 0.1 eV, or by 0.3 for an early metal's d and 0.7 for a metal's p."}, "notes": ["Our DFT code projects the states on free atoms' orbitals, made orthogonal by Löwdin's method, and our own script averages over energy, so counts and shares are approximate.", "A shell's centre is the mean energy of the middle 80% of its filled states, over all its element's atoms, and its marks are the means around their 10% and 90% points. Its count includes its share of the bonds, so a formally empty shell has one too.", "In our tests against measurement (in arXiv:1505.05245 and arXiv:2007.11150), r²SCAN put the d states of Zn and Cd 1.6 to 3.2 eV too high.", "Energies are from the Fermi level, and states are counted down to −17 eV. A shell may have gaps between its marks, so its centre is a mean and needn't be a level. Weight in a distant band can pull a mark far out, and the centre too.", "Densities of states are of both spins, and are converged to about 5%, except beside narrow peaks and in dips. Those at the Fermi level are averaged over about 0.1 eV, so beside a steep edge they take in its tail.", "The rest of the states lies in shells that aren't named, such as most elements' outer s, or in no orbital, as between the atoms. Most metals' empty p shells aren't projected on, so their neighbours' counts and shares take in part of that weight."], "values": {"filled_shells": {"Zr 4d": {"electrons_per_atom": 3.3, "centre_eV": -1.72, "lower_mark_eV": -5.9, "upper_mark_eV": -0.2}, "Zn 3d": {"electrons_per_atom": 9.9, "centre_eV": -7.1, "lower_mark_eV": -7.5, "upper_mark_eV": -6.9}, "S 3p": {"electrons_per_atom": 4.3, "centre_eV": -5.88, "lower_mark_eV": -6.7, "upper_mark_eV": -4.2}}, "states_at_the_fermi_level_per_eV_per_atom": 0.87, "mean_states_per_eV_per_atom_in_ranges_from_the_fermi_level": {"−1.5 to 0 eV": 0.92, "−0.3 to 0 eV": 0.9, "0 to 0.3 eV": 0.73, "0 to 1.5 eV": 0.57}, "shares_at_the_fermi_level_percent": {"Zr 4d": 86, "Zn 3d": 1, "S 3p": 1, "the rest": 12}, "states_at_the_fermi_level_per_eV_per_atom_of_its_element": {"Zr 4d": 1.32, "Zn 3d": 0.034, "S 3p": 0.056}}, "structure": {"cell": {"a": 10.921, "b": 3.77, "c": 7.939, "beta": 123.76}, "sites": [["Zr", "4i", 0.0923, 0, 0.3717], ["Zr", "4i", 0.323, 0, 0.9152], ["Zn", "4i", 0.376, 0, 0.339], ["S", "2a", 0, 0, 0]], "relaxed_in": "r²SCAN", "starting_structure": "a calculated one from the Alexandria database"}, "ground_state": {"method": "r²SCAN", "program": "our DFT code", "energy_above_hull_meV_per_atom": 33, "magnetic_order": "none"}, "notes_on_the_results": {"notes": ["Within 1.5 eV of the Fermi level the density of states, per eV and atom and averaged over about 0.1 eV, is highest (1.11) at −1.15 eV. It stays above half of that from −1.88 to +0.62 eV, which reaches beyond those 1.5 eV. Within 1.5 eV of the Fermi level it is lowest (0.38) at +0.90 eV."]}, "run_times": {"this_property": ["Our DFT code, r²SCAN single point with density of states (7 atoms, 11×11×11 k-mesh, 19×19×19 k-mesh for the density of states): 59 s on 16 vCPUs (AMD EPYC)."]}}